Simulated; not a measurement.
{"formula": "ScRu4ZnGa2", "space_group": "P4/mmm", "property": "magnetic moments under pressure", "method": {"name": "r²SCAN, from cells of slightly less and more volume with the shape and atoms relaxed, at 0 K", "program": "dft", "known_error": "In our tests of r²SCAN on three strongly magnetic metals, the net moment's fall with pressure was within 12% of the measured one in two of them, but three times too small in YFe₂, and in 29 crystals whose d ln m/d ln V was 1 or more, another meta-GGA found no magnetic order in half, and typically differed by a factor of two in the rest."}, "caution": "The crystal's structure or ground state is in some doubt; see the notes after the results.", "values": {"log_moment_slope_with_log_volume": 2.51, "hydrostatic_bulk_modulus_GPa": 192}, "structure": {"cell": {"a": 4.309, "c": 6.103}, "sites": [["Sc", "1a", 0, 0, 0], ["Ru", "4i", 0, 0.5, 0.2653], ["Zn", "1d", 0.5, 0.5, 0.5], ["Ga", "1b", 0, 0, 0.5], ["Ga", "1c", 0.5, 0.5, 0]], "relaxed_in": "r²SCAN", "starting_structure": "a calculated one from the Open Quantum Materials Database"}, "ground_state": {"method": "r²SCAN", "program": "dft", "energy_above_hull_meV_per_atom": 69, "magnetic_order": "ferromagnetic"}, "notes_on_the_results": {"notes": ["With 2% less and more volume (steps of 0.02 in ln V), and the shape and atoms relaxed, in the same magnetic order, the pressure changes by +4.03 and −3.66 GPa, which is a bulk modulus of 192 GPa. Each 1% of volume changes a by 0.35% and c by 0.31%.", "The integral of the spin density's size, which is 0.30 μB per atom, changes by −5.09% when squeezed and by +4.97% when stretched, so d ln m/d ln V is 2.51. The net moment changes by −0.090 and +0.085 μB per formula unit.", "The remaining notes are on the crystal's structure and ground state.", "DFT often gives a metal weak moments that the real one lacks, so this one's may not be real.", "The ground state leaves out spin–orbit coupling, which is strong on Ru, and can change or remove the moments, and with them the order and any gap."]}, "run_times": {"this_property": ["r²SCAN relaxation in a fixed cell, 5 runs (8 atoms, 768 k-points, spin-polarised): from 15 s (1 step) to 32 s (2 steps) on 16 vCPUs (Intel Xeon), summing to 1.9 min."]}}